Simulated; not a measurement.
{"formula": "CdSnP14", "space_group": "Pnma", "property": "electric field gradients and quadrupole couplings", "method": {"name": "r²SCAN", "program": "dft", "known_error": "In our tests on 74 crystals, 83 quadrupole couplings of various elements lay typically 10% from the measured ones, and within 25% four times in five, though small ones can be far off."}, "notes": ["The gradients are for atoms at rest. Vzz is the tensor's principal value of largest size. A site's number counts its element's sites in the structure's order.", "Spin–orbit coupling is left out, which can move the gradients at and beside Sn. In our tests it moved some heavy elements' by next to nothing, and Bi's in Bi₂Se₃ by over half.", "The remaining notes are on the crystal's structure and ground state.", "The gap in r²SCAN is typically 20 to 30% too narrow, by our tests."], "caution": "Some of these results are doubtful; see the notes after them.", "structure": {"cell": {"a": 13.253, "b": 9.841, "c": 11.062}, "sites": [["Cd", "4c", 0.1792, 0.25, -0.0044], ["Sn", "4c", 0.3315, 0.25, 0.6002], ["P", "4c", 0.0267, 0.25, 0.8372], ["P", "4c", 0.0904, 0.25, 0.393], ["P", "4c", 0.3281, 0.25, 0.8439], ["P", "4c", 0.452, 0.25, 0.2237], ["P", "8d", 0.024, 0.5758, 0.8473], ["P", "8d", 0.0594, 0.082, 0.7115], ["P", "8d", 0.0808, 0.5784, 0.4102], ["P", "8d", 0.139, 0.0458, 0.1356], ["P", "8d", 0.18, 0.0763, 0.3251]], "relaxed_in": "r²SCAN", "starting_structure": "a calculated one from the Materials Project"}, "values": {"sites": {"Cd": {"Vzz_1e21_V_per_m2": -6.74, "asymmetry": 0.92, "Vzz_axis": "at 22° to its shortest bond (to P)"}, "Sn": {"Vzz_1e21_V_per_m2": -19.8, "asymmetry": 0.05}, "P1": {"Vzz_1e21_V_per_m2": -7.75, "asymmetry": 0.5}, "P2": {"Vzz_1e21_V_per_m2": -9.61, "asymmetry": 0.31}, "P3": {"Vzz_1e21_V_per_m2": -6.67, "asymmetry": 0.52}, "P4": {"Vzz_1e21_V_per_m2": -9.79, "asymmetry": 0.25}, "P5": {"Vzz_1e21_V_per_m2": -9.98, "asymmetry": 0.14}, "P6": {"Vzz_1e21_V_per_m2": -9.13, "asymmetry": 0.17}, "P7": {"Vzz_1e21_V_per_m2": -9.02, "asymmetry": 0.2}, "P8": {"Vzz_1e21_V_per_m2": 8.51, "asymmetry": 0.79}, "P9": {"Vzz_1e21_V_per_m2": -10.0, "asymmetry": 0.15}}}, "ground_state": {"method": "r²SCAN", "program": "dft", "energy_above_hull_meV_per_atom": 0, "magnetic_order": "none"}, "notes_on_the_results": {"notes": ["Where the asymmetry is near 1, Vzz's sign and axis say little."]}, "run_times": {"this_property": ["r²SCAN single point with electric field gradients (64 atoms, 36 k-points): 34 s on 16 vCPUs (AMD EPYC)."]}}